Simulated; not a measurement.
{"formula": "Zr5Hg3", "space_group": "P4/mmm", "property": "orbital make-up of the electronic states", "method": {"name": "r²SCAN, with Löwdin's projections of the states", "program": "our DFT code", "known_error": "In our tests on 61 crystals, our DFT code and VASP agreed within 0.05 eV on a centre and 1 point on a share nine times in ten, but another choice of orbitals often changes a share by 10 to 60% of itself, and typically moves a centre by 0.1 eV, or by 0.3 for an early metal's d and 0.7 for a metal's p."}, "notes": ["Our DFT code projects the states on free atoms' orbitals, made orthogonal by Löwdin's method, and our own script averages over energy, so counts and shares are approximate.", "The values leave out spin–orbit coupling."], "caution": "Some of these results are doubtful; see the notes after them.", "structure": {"cell": {"a": 3.185, "c": 17.297}, "sites": [["Zr", "1a", 0, 0, 0], ["Zr", "2g", 0, 0, 0.2457], ["Zr", "2h", 0.5, 0.5, 0.3751], ["Hg", "1b", 0, 0, 0.5], ["Hg", "2h", 0.5, 0.5, 0.1208]], "relaxed_in": "r²SCAN", "starting_structure": "a calculated one from the Alexandria database"}, "values": {"filled_shells": null, "shares_at_the_fermi_level_percent": null}, "ground_state": {"method": "r²SCAN", "program": "our DFT code", "energy_above_hull_meV_per_atom": 20, "magnetic_order": "ferromagnetic", "kind_of_order_is_decided_in_this_method": false}, "notes_on_the_results": {"notes": ["A run for this analysis departs from the ground state's: a moment differs by 0.19 μB. So one of the two isn't converged, or they are in different states. For that reason its figures, which follow, don't count as the crystal's values. Filled states per atom, of the shells that this analysis covers, with their centre, and in brackets their mean energies around the 10% and the 90% mark: Zr 4d, 3.2 electrons at −1.49 eV (−4.50 to −0.33); Hg 5d, 9.8 electrons at −7.84 eV (−8.37 to −7.22). Energies are from the Fermi level, and states are counted down to −17 eV. A shell may have gaps between its marks, and a little weight in a distant band can pull either one far out.", "A run for this analysis departs from the ground state's: a moment differs by 0.19 μB. So one of the two isn't converged, or they are in different states. For that reason its figures, which follow, don't count as the crystal's values. States at the Fermi level, per eV and per atom of each element: Zr 4d 1.210 and Hg 5d 0.029. So the states there are 85% Zr 4d, 1% Hg 5d and 14% in other orbitals. All the states, of both spins, per eV and atom: 0.887 at the Fermi level. Below it they average 0.791 over 0.3 eV and 0.932 over 1.5 eV, and above it 0.890 and 0.786. Within 1.5 eV of the Fermi level, and averaged over about 0.1 eV, that density is highest (1.28) at −0.90 eV, and stays above half of that from −2.23 to +0.97 eV, which reaches beyond those 1.5 eV. It is lowest (0.50) at +1.25 eV.", "The remaining notes are on the crystal's structure and ground state.", "The magnetic order is undecided, since the lowest states are too close to rank with confidence. DFT often gives a metal weak moments that the real one lacks, so this one's may not be real.", "The moments vanish in a run with spin–orbit coupling, so the magnetic order that is given may exist only without it."]}, "run_times": {"this_property": ["Our DFT code, r²SCAN single point with density of states, 3 runs (8 atoms, 1,764-point k-mesh for the density of states, spin-polarised): from 24 s (363 k-points) to 59 s (1,156 k-points) on 16 vCPUs (AMD EPYC), summing to 1.8 min."]}}